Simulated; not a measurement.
{"formula": "RuSb2", "space_group": "Pnnm", "property": "an insulator's gap by GW with its levels iterated, and r²SCAN's screening held", "method": {"name": "evGW₀, starting from the crystal as relaxed in r²SCAN", "program": "VASP 6.6.1; our DFT code", "as_run": ["evGW₀, by VASP on top of our DFT code's G₀W₀, on the structure that r²SCAN relaxed in our DFT code, without spin–orbit coupling or phonons. The levels in G are iterated, while the orbitals and the screening stay r²SCAN's."], "by_quantity": ["band gap, least direct gap: evGW₀"], "in_general": "The quasiparticle levels are put back into the Green's function until they reproduce themselves, while the orbitals and the screening stay r²SCAN's. That suits s and p semiconductors, and fails where r²SCAN's bands are poor. Spin–orbit coupling and phonons are left out. On nine simple solids it missed measured gaps, with phonons' effect removed, by 0.1 eV on average and 0.4 at worst. Our DFT code calculates the first step and VASP the further cycles. Our own scripts extrapolate the first step in plane waves and k-points, add the cycles' change, and interpolate onto denser bands."}, "notes": ["evGW₀, by VASP on top of our DFT code's G₀W₀, on the structure that r²SCAN relaxed in our DFT code, without spin–orbit coupling or phonons. The levels in G are iterated, while the orbitals and the screening stay r²SCAN's."], "caution": "Some of these results are doubtful; see the notes after them.", "values": {"band_gap_by_evGW₀_in_eV": 0.53, "least_direct_gap_by_evGW₀_in_eV": 0.88}, "structure": {"cell": {"a": 5.979, "b": 6.714, "c": 3.214}, "sites": [["Ru", "2a", 0, 0, 0], ["Sb", "4g", 0.1825, 0.3588, 0]], "relaxed_in": "r²SCAN", "starting_structure": "a measured one from the Crystallography Open Database"}, "notes_on_the_results": {"notes": ["Band gap by evGW₀: 0.53 eV, indirect, from the zone-boundary point k = (0.5, 0.5, 0.5) to a point near k = (0, 0, 0.25). The least direct gap is 0.88 eV, at a point near k = (0, 0.28, 0.25). Here k is in the reciprocal axes of the conventional cell.", "Between the two edge states r²SCAN gives a gap of 0.18 eV, one step of GW from it gives 0.46 and evGW₀ gives 0.53.", "One step keeps only the share Z of the correction, 0.78 at the top and 0.74 at the bottom, and iterating the levels restores part of the rest.", "Convergence: the first step is our DFT code's, extrapolated in its k-mesh and basis, with a remainder that is fitted to higher cutoffs in small cells. What the cycles add to it is VASP's, on 24 k-points with the screening cut off at 100 eV. The numerical error is about ±0.16 eV, its largest part from the first step's extrapolations.", "So narrow a gap in r²SCAN screens too strongly, which these cycles don't mend. Spin–orbit coupling on Sb can narrow the gap by tenths of an eV or more where its p or d states form a band edge, above all a degenerate one."], "on_the_method": {"caveats": ["So narrow a gap in r²SCAN screens too strongly, which these cycles don't mend.", "The numerical error is about ±0.16 eV, its largest part from the first step's extrapolations."], "uncertainty_of_the_calculation": {"band gap": "0.16 eV"}}}, "run_times": {"this_calculation": ["Our DFT code, G₀W₀@r²SCAN quasiparticle energies with their ground state, 2 runs (6 atoms, 339 bands, 100 eV screening cutoff): 4.5 min (72 k-points) and 6.2 min (108 k-points) on 16 vCPUs.", "Our DFT code, G₀W₀@r²SCAN quasiparticle energies with their ground state, 4 runs (6 atoms, 6 k-points): from 10 s (339 bands, 100 eV screening cutoff) to 4.3 min (1,286 bands, 260 eV screening cutoff) on 4 vCPUs (AMD EPYC), summing to 5.9 min.", "Our DFT code, r²SCAN single point with band energies, 2 runs (6 atoms, 168 k-points): 5 s (bands at 38 k-points) and 5 s (bands at 5 k-points) on 4 vCPUs (AMD EPYC)."]}}